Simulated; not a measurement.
{"formula": "Sr2CaWO6", "space_group": "Fm-3m", "property": "infrared spectrum", "method": {"name": "r²SCAN, from the harmonic vibrations at Γ and the Born charges", "program": "dft", "known_error": "In our tests of r²SCAN on 200 measured infrared and Raman lines of 41 crystals, half of the frequencies were within 1.6% and nine in ten within 7%, soft ones worst, but no intensity was compared with a measurement."}, "notes": ["By symmetry, the optical modes are A1g + Eg + 2T2g, seen in Raman spectra alone; 4T1u, seen in infrared spectra alone; and T1g + T2u, seen in neither.", "Only a few kinds of bond are examined in naming a mode's motion, so it may also stretch others.", "The lines are at their harmonic, transverse frequencies, and a negative one is imaginary. Stability away from Γ wasn't calculated. Intensities are areas, averaged over directions and for a mole of the formula as it's written. A relative one has the largest as 100, and is null where symmetry forbids the line. Only the main shares of the kinetic energy are given.", "The values leave out spin–orbit coupling.", "The remaining notes are on the crystal's structure and ground state.", "In a wide-gap oxide of Ti, V, Nb, Ta, Mo or W, the gap in r²SCAN is typically 0 to 15% below the measured edge of absorption, by our tests."], "caution": "Some of these results are doubtful; see the notes after them.", "values": {"infrared_active_lines": 4, "strongest_line_cm-1": null, "as_calculated_for_the_unstable_structure": {"strongest_line_cm-1": 644, "its_intensity_km_per_mol": 5204, "total_intensity_km_per_mol": 10573, "highest_polar_longitudinal_frequency_cm-1": 792, "lines": [{"frequency_cm-1": -184, "symmetry": "T1g", "relative_intensity": null, "raman_active": false, "kinetic_energy": "O 100%", "motion": "turns WO₆ groups"}, {"frequency_cm-1": -41, "symmetry": "T1u", "relative_intensity": 40, "raman_active": false, "kinetic_energy": "Sr 58%, O 32%"}, {"frequency_cm-1": 73, "symmetry": "T2g", "relative_intensity": null, "raman_active": true, "kinetic_energy": "Sr 98%"}, {"frequency_cm-1": 102, "symmetry": "T2u", "relative_intensity": null, "raman_active": false, "kinetic_energy": "O 100%", "motion": "bends WO₆ groups"}, {"frequency_cm-1": 237, "symmetry": "T1u", "relative_intensity": 63, "raman_active": false, "kinetic_energy": "O 52%, W 29%", "motion": "bends WO₆ groups"}, {"frequency_cm-1": 327, "symmetry": "T1u", "relative_intensity": 0, "raman_active": false, "kinetic_energy": "Ca 78%, W 21%"}, {"frequency_cm-1": 406, "symmetry": "T2g", "relative_intensity": null, "raman_active": true, "kinetic_energy": "O 98%", "motion": "bends WO₆ groups"}, {"frequency_cm-1": 644, "symmetry": "T1u", "relative_intensity": 100, "raman_active": false, "kinetic_energy": "O 96%", "motion": "stretches W–O antisymmetrically"}, {"frequency_cm-1": 646, "symmetry": "Eg", "relative_intensity": null, "raman_active": true, "kinetic_energy": "O 100%", "motion": "stretches W–O antisymmetrically"}, {"frequency_cm-1": 885, "symmetry": "A1g", "relative_intensity": null, "raman_active": true, "kinetic_energy": "O 100%", "motion": "stretches W–O symmetrically"}]}}, "structure": {"cell": {"a": 8.262}, "sites": [["Sr", "8c", 0.25, 0.25, 0.25], ["Ca", "4a", 0, 0, 0], ["W", "4b", 0.5, 0.5, 0.5], ["O", "24e", 0.2687, 0, 0]], "relaxed_in": "r²SCAN", "starting_structure": "a calculated one from the Materials Project"}, "ground_state": {"method": "r²SCAN", "program": "dft", "energy_above_hull_meV_per_atom": 68, "magnetic_order": "none"}, "notes_on_the_results": {"notes": ["No line or strength counts as a value, since the structure is unstable.", "The Born charges, as means over directions and each element's atoms, are 2.56 for Sr, 3.08 for Ca, 7.14 for W and −2.56 for O. A line's dipole needn't follow from the mean Born charges, since their principal values run from −4.19 to −1.74 for O.", "An imaginary frequency means that in r²SCAN the crystal would distort along that vibration. Moving the atoms along the vibration at 184i cm⁻¹ would lower the space group to I4/m, R-3 or C2/m, or further, depending on how its components are combined.", "The remaining notes are on the crystal's structure and ground state.", "The crystal lies 68 meV per atom above another structure of this formula, a measured one (COD 2104688) in space group P2_1/c."]}, "run_times": {"this_property": ["r²SCAN DFPT Γ-point phonons, permittivity and Born charges with their ground state (10 atoms, 4×4×4 k-mesh, further k-points of its own for the field's response): 51 s on 4 vCPUs (Intel Xeon)."]}}